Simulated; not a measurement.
{"formula": "YCr6P4", "space_group": "P-6m2", "property": "altermagnetism and spin splitting", "method": {"name": "r²SCAN", "program": "dft", "known_error": "Its classing of a given order agreed with a second analysis for all 137 antiferromagnets in our tests, so it is as sure as the calculated order and structure."}, "notes": ["The remaining notes are on the crystal's structure and ground state.", "r²SCAN puts the magnetic metals Cr, Fe and Co too low in energy beside many of their compounds, so one that has been made can seem unstable, most of all where that element is among its competing phases.", "r²SCAN can give a metal moments that are too large, or that the real one lacks, and can choose the wrong order.", "r²SCAN's large moments on Cr made several metals' volumes over 5% too large in our tests."], "caution": "The crystal's structure or ground state is in some doubt; see the notes after the results.", "values": {"is_altermagnet": false, "largest_spin_moment_within_a_sphere_μB": 2.87}, "structure": {"cell": {"a": 7.099, "c": 3.624}, "sites": [["Y", "1a", 0, 0, 0], ["Cr", "3j", 0.5388, 0.4612, 0], ["Cr", "3k", 0.2078, 0.7922, 0.5], ["P", "1c", "1/3", "2/3", 0], ["P", "3k", 0.8206, 0.1794, 0.5]], "relaxed_in": "r²SCAN", "starting_structure": "a guess, made by putting other elements into a structure that a learned potential had relaxed, and scaling its cell"}, "ground_state": {"method": "r²SCAN", "program": "dft", "energy_above_hull_meV_per_atom": 35, "magnetic_order": "antiferromagnetic"}, "notes_on_the_results": {"notes": ["In the calculated order, spins are parallel out to 2.67 Å, and opposed in 2/3 of the Cr1–Cr1 pairs at 2.72 Å and in all of the Cr1–Cr2 pairs at 2.85 Å. An element's sites are numbered as they come in the structure. The real crystal's pattern can be another.", "It isn't an altermagnet, since a translation takes one spin's atoms to the other's, which makes the two spins' bands the same at every k-point. None of the orders that were searched is one.", "The remaining notes are on the crystal's structure and ground state.", "A non-collinear magnetic order, of which none was calculated, is likely to be lower.", "In its magnetic order, a distortion strains the crystal by up to 0.3% and shifts atoms by up to 0.08 Å, which is averaged out in the structure that is given."]}}